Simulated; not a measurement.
{"material": "amorphous Ge₃₄As₂₁Se₄₅", "family": "selector and phase-change alloys", "design": {"base": "Se", "second": "Ge", "second_percent": 34, "third": "As", "third_percent": 21, "fourth": null, "fourth_percent": 0}, "nominal_atomic_percent": {"As": 21.0, "Ge": 34.0, "Se": 45.0}, "method": "One cell of this glass, which learned potentials quenched from the melt and DFT then relaxed. One cell's values scatter about the glass's. The melts were cooled under a load, which was chosen to bring six trial glasses near their measured densities. So fast a quench leaves more disorder than a real glass has, and the composition may really crystallise or unmix. VASP then calculated the cells in r²SCAN+rVV10 at one k-point, without spin. A cell counts as relaxed if no force is over 0.15 eV/Å. A learned potential proposes how the ions follow a strain or a field, and directions in which it slides are pinned. That can leave one cell's modulus a fifth too high. The moduli are Voigt's averages, an upper bound. Neighbours are counted within 0.4 Å of the sum of their covalent radii but not across four-membered rings, and their means are over the atoms. The mean bond length averages each kind of bond's median. The formation energy is from the elements' crystals and molecules, whose runs had their own cutoff and k-meshes, with no correction. The electrons' responses are plain r²SCAN's. The spectrum is of independent electrons on a finer mesh, with the empty bands raised by HSE06's shift. Tauc's line is fitted where α is 100,000 to 400,000 per cm. The index is at 1550 nm, from that spectrum alone. The index leaves out the defects' absorption, below the Tauc gap or under 0.25 eV in r²SCAN. A nearly gapless cell's index can be a fifth from the others'.", "check_against_measurements": {"summary": "Against measurements on chalcogenide films and glasses, this method's mean error, and its root-mean-square error in a change, were: density 3% low and 4% (32 cases, and 1 with no value); Young's modulus 14% low and 20% (32 cases); index 7% high and 11% (18 cases); dielectric constant κ 4% high and 24% (8 cases, and 2 with no value); Tauc gap 22% low and 29% (27 cases). Over amorphous materials of all sorts, they were 1% high and 2% for 50 bond lengths, and 1% high and 13% for 53 coordination numbers. Between like materials the Tauc gap did no better than predicting no change. There were too few cases to judge dielectric constant κ. No formation energy or thermal conductivity was compared.", "properties": {"density": {"bar": "met", "least_change_taken_as_resolved": "10%"}, "Young's modulus": {"bar": "missed, with an error in a change of 20%, against a bar of 13% and 44% for predicting no change", "least_change_taken_as_resolved": "22%"}, "refractive index": {"bar": "missed, with an error in a change of 11%, against a bar of 3.5% and 22% for predicting no change", "least_change_taken_as_resolved": "13%"}, "mean bond length": {"bar": "missed, with an error in a change of 2.7% among films, against a bar of 2% and 22% for predicting no change", "least_change_taken_as_resolved": "4%"}, "mean coordination number": {"bar": "missed, with an error in a change of 13% (15% among films), against a bar of 10% and 69% for predicting no change", "least_change_taken_as_resolved": "17%"}}, "failed": {"Tauc gap, between like materials": "an error in a change of 29%, against a bar of 9% and 24% for predicting no change"}}, "atoms_in_the_cell": {"As": 22, "Ge": 35, "Se": 46}, "density_g_per_cm3": 4.515, "youngs_modulus_gpa": 24.425, "mean_coordination": 2.893, "mean_bond_length_angstrom": 2.441, "formation_energy_ev_per_atom": -0.079, "bulk_modulus_gpa": 17.157, "shear_modulus_gpa": 9.672, "failures": [], "structure_from_the_learned_potential": {"cubic_cell_side_angstrom": 14.155, "positions_angstrom": {"As": [[3.245, 9.931, 8.042], [10.275, 1.181, 0.524], [12.756, 8.91, 11.356], [14.07, 12.623, 6.664], [1.039, 13.221, 1.439], [4.221, 8.596, 6.194], [2.11, 1.24, 0.978], [13.33, 9.812, 9.06], [3.477, 1.715, 9.698], [3.063, 3.762, 12.4], [7.094, 2.291, 9.932], [2.381, 0.313, 12.848], [4.476, 4.42, 7.058], [1.682, 3.275, 10.381], [0.54, 0.14, 4.996], [10.067, 10.471, 7.922], [12.429, 12.22, 13.103], [4.263, 1.623, 12.064], [11.014, 10.743, 11.622], [9.412, 14.01, 7.284], [11.71, 11.694, 9.441], [2.05, 3.817, 7.022]], "Ge": [[3.491, 11.969, 11.846], [11.805, 4.898, 8.839], [8.32, 2.331, 1.51], [13.63, 13.607, 10.282], [1.848, 5.858, 1.021], [6.043, 8.81, 12.948], [0.586, 1.364, 11.493], [7.808, 1.761, 7.71], [9.144, 2.069, 12.62], [7.428, 13.499, 5.852], [2.063, 11.352, 6.526], [8.262, 7.712, 7.718], [5.78, 13.862, 2.579], [4.494, 6.756, 7.806], [3.515, 5.602, 3.843], [5.666, 12.683, 13.141], [1.128, 5.966, 7.906], [2.174, 13.101, 3.62], [11.04, 7.945, 1.652], [7.016, 11.128, 10.171], [0.023, 6.202, 4.257], [9.303, 3.357, 10.429], [5.036, 3.594, 9.369], [8.528, 6.053, 14.128], [8.34, 7.582, 3.874], [0.01, 10.664, 12.342], [6.604, 4.567, 3.404], [10.73, 2.863, 6.804], [7.763, 14.082, 12.483], [14.127, 2.52, 0.792], [6.64, 9.18, 6.319], [11.85, 10.913, 1.004], [13.38, 13.886, 2.96], [2.967, 8.625, 13.24], [4.204, 12.359, 7.661]], "Se": [[1.15, 11.776, 10.52], [10.861, 6.069, 0.154], [12.144, 4.722, 6.476], [9.916, 5.687, 10.032], [2.686, 6.884, 9.39], [10.876, 0.838, 5.631], [12.737, 2.004, 2.654], [7.216, 6.692, 1.874], [1.595, 6.752, 12.969], [1.559, 4.131, 4.66], [5.02, 12.095, 1.259], [9.705, 9.799, 1.028], [0.329, 0.255, 8.186], [7.559, 9.771, 4.154], [6.464, 6.766, 9.106], [1.918, 7.409, 2.866], [13.661, 5.931, 9.729], [4.691, 8.341, 0.683], [11.755, 8.834, 7.478], [4.757, 12.971, 9.956], [8.899, 9.278, 9.638], [4.314, 9.12, 11.301], [8.848, 3.565, 3.39], [5.927, 1.083, 6.444], [7.885, 13.288, 3.55], [7.055, 6.217, 5.279], [10.674, 7.222, 3.89], [8.613, 3.806, 6.822], [11.3, 2.411, 9.2], [8.561, 13.075, 10.399], [0.591, 7.548, 6.257], [7.309, 10.821, 12.833], [7.731, 7.266, 12.253], [6.05, 1.633, 1.248], [3.67, 4.526, 1.584], [13.887, 4.86, 1.25], [6.518, 11.582, 7.128], [7.666, 3.802, 13.689], [1.729, 10.461, 14.033], [9.264, 13.242, 0.083], [4.049, 0.344, 4.066], [4.833, 4.962, 11.35], [13.171, 8.904, 1.369], [12.979, 2.164, 12.889], [11.615, 12.289, 2.983], [2.566, 10.847, 4.286]]}}, "structure_relaxed_by_dft": {"cubic_cell_side_angstrom": 14.223, "positions_angstrom": {"As": [[3.213, 9.964, 8.09], [10.204, 1.04, 0.594], [12.694, 8.937, 11.364], [14.066, 12.747, 6.753], [1.093, 13.316, 1.466], [4.176, 8.669, 6.224], [2.13, 1.25, 0.921], [13.386, 9.746, 9.047], [3.57, 1.787, 9.723], [3.218, 3.747, 12.48], [7.29, 2.437, 10.101], [2.323, 0.32, 12.837], [4.626, 4.509, 7.141], [1.83, 3.41, 10.459], [0.415, 0.158, 5.03], [10.199, 10.569, 7.84], [12.443, 12.274, 13.104], [4.31, 1.563, 12.083], [11.015, 10.835, 11.567], [9.377, 14.022, 7.43], [11.838, 11.732, 9.356], [2.224, 3.837, 7.1]], "Ge": [[3.433, 12.03, 11.905], [11.925, 5.065, 8.781], [8.271, 2.26, 1.472], [13.583, 13.778, 10.363], [1.9, 5.861, 0.998], [6.077, 8.765, 12.967], [0.614, 1.492, 11.45], [7.888, 1.819, 7.864], [9.274, 1.92, 12.589], [7.401, 13.659, 5.945], [2.054, 11.547, 6.583], [8.279, 7.799, 7.768], [5.732, 13.869, 2.61], [4.539, 6.856, 7.863], [3.609, 5.752, 3.828], [5.642, 12.605, 13.225], [1.233, 5.962, 7.964], [2.146, 13.233, 3.696], [11.064, 7.912, 1.613], [7.019, 11.187, 10.229], [0.114, 6.12, 4.3], [9.444, 3.841, 10.701], [5.196, 3.641, 9.474], [8.535, 5.937, 0.013], [8.337, 7.569, 3.872], [14.158, 10.717, 12.273], [6.56, 4.565, 3.468], [10.895, 2.803, 6.987], [7.666, 14.102, 12.672], [14.183, 2.466, 0.752], [6.615, 9.296, 6.33], [11.931, 10.886, 0.917], [13.422, 13.915, 2.929], [2.946, 8.668, 13.272], [4.148, 12.31, 7.837]], "Se": [[1.016, 11.869, 10.443], [10.866, 5.953, 0.205], [12.381, 4.574, 6.471], [10.077, 6.175, 9.599], [2.772, 6.903, 9.465], [10.967, 0.741, 5.848], [12.791, 1.968, 2.628], [7.188, 6.668, 1.877], [1.621, 6.744, 13.007], [1.749, 4.116, 4.735], [4.992, 12.058, 1.34], [9.772, 9.79, 0.97], [0.304, 0.326, 8.252], [7.565, 9.772, 4.104], [6.439, 7.108, 9.243], [1.916, 7.441, 2.814], [13.823, 5.972, 9.741], [4.687, 8.363, 0.636], [11.823, 8.879, 7.374], [4.786, 13.066, 10.061], [8.964, 9.45, 9.596], [4.304, 9.21, 11.358], [8.739, 3.449, 3.416], [5.939, 1.18, 6.6], [7.854, 13.405, 3.647], [7.14, 6.183, 5.343], [10.672, 7.203, 3.865], [8.775, 3.751, 6.799], [11.35, 2.66, 9.426], [8.547, 13.115, 10.555], [0.619, 7.502, 6.284], [7.324, 10.787, 12.899], [7.926, 7.31, 12.39], [6.024, 1.503, 1.169], [3.78, 4.609, 1.602], [14.031, 4.811, 1.255], [6.446, 11.69, 7.127], [7.658, 3.748, 13.729], [1.624, 10.473, 14.018], [9.184, 13.157, 0.163], [4.043, 0.388, 4.118], [4.996, 4.994, 11.479], [13.214, 8.831, 1.314], [13.043, 2.155, 12.92], [11.752, 12.226, 2.939], [2.507, 10.978, 4.325]]}}, "run_times": ["melt and quench on a learned NEP in LAMMPS, and an anneal on PET-MAD-S 1.6, 6 runs (97 to 103 atoms): 803 to 1,323 s each on 4 vCPUs (AMD EPYC, Intel Xeon).", "r²SCAN+rVV10 relaxation in VASP, 6 runs (97 to 103 atoms): 557 to 1,378 s each on 16 vCPUs (AMD EPYC, Intel Xeon).", "r²SCAN response to a field in VASP, 4 runs (97 to 103 atoms): 1,178 to 2,532 s each on 16 vCPUs (AMD EPYC, Intel Xeon).", "r²SCAN+rVV10 force constants in VASP, 4 runs (97 to 103 atoms): 598 to 1,073 s each on 16 vCPUs (AMD EPYC, Intel Xeon).", "r²SCAN+rVV10 elastic constants in VASP, 6 runs (97 to 103 atoms): 471 to 1,046 s each on 16 vCPUs (AMD EPYC, Intel Xeon).", "HSE06 levels in VASP, 4 runs (97 to 103 atoms): 141 to 247 s each on 16 vCPUs (AMD EPYC, Intel Xeon).", "r²SCAN optical spectrum in VASP, 4 runs (97 to 103 atoms): 384 to 885 s each on 16 vCPUs (AMD EPYC, Intel Xeon)."]}